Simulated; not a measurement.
{"material": "amorphous Sr₀.₉Ta₀.₁O₁.₁₅ on 4H-SiC", "family": "amorphous insulators on GaN and silicon carbide", "design": {"channel": "4H-SiC", "host": "Sr", "guest": "Ta", "share": 0.1, "nitrogen": 0}, "what": "one cell of amorphous Sr₀.₉Ta₀.₁O₁.₁₅", "formula": "Sr41Ta4O51", "method": "Quenched from the melt with the learned potential PET-MAD, which also gave the vibrations, and relaxed with its cell in r²SCAN (our DFT code). The gap with vibrations is from one snapshot, so its difference from the gap at rest is noisy. A gap is at Γ. It passes over one filled level for every 20 anions, and up to as many empty ones that are spread over fewer than ten atoms. Our DFT code is version 0.2.0, and VASP is version 6.6.1, in our patched build r10. PET-MAD gives forces in two ways, as the gradient of its energy and by a quicker direct prediction, which needn't agree with it. This cell was quenched with the gradient, and the glasses in the method's own check against measurements with the direct forces. The optical permittivity is from r²SCAN in VASP.", "check_against_measurements": {"summary": "Barriers for holes were compared with 18 photoemission values from three groups, mostly of simple oxides on GaN. A change of insulator within one group's values was 0.63 eV off, against 1.03 eV for predicting no change, but among the metal oxides alone it was hardly better than predicting no change. Barriers for electrons failed the same check (1.6 eV off, no better than no change), and oxynitrides, the interface's own dipole and the other properties are unchecked.", "properties": {"barrier for holes": {"bar": "missed, with an error in a change of 0.63 eV, where 0.5 was allowed and predicting no change gives 1.03", "least_change_taken_as_resolved": "0.65 eV"}}, "failed": {"barrier for electrons": "an error in a change of 1.63 eV, against a bar of 0.50 and 1.60 for predicting no change"}}, "known_limit": "Against 12 measured cases on GaN and SiC, ten of this method's conduction edges were within about 0.8 eV, as often high as low. MgO's was about 3 eV too low, and that of an oxide of Al and Ti 1.5 eV too high. So a change in the barrier for electrons between insulators was no better than predicting none.", "caveats": ["By our own rule, a cell is partly crystallised if its cations' strongest Bragg peak is over half a perfect crystal's. Glassy ones have 0.15 to 0.4 of it, and some lie between.", "The hybrid's gaps of these glasses can miss those of real films by about 2 eV either way. Silica's is 9.9 eV against a measured 8.9 (Afanas'ev and Stesmans, 2000), and MgO's barriers on GaN are 2.3 eV for holes and 0.1 for electrons, against a measured 1.2 and 2.8 (Supardan and colleagues, 2019)."], "quench_ps": 14.4, "partly_crystallised": false, "density_g_cm3": 4.678, "optical_permittivity_zz": 3.317, "gap_ev": {"r2scan": 2.818, "hse06": 3.761, "dielectric_dependent_pbe0": 4.92, "dielectric_dependent_pbe0_with_vibrations": 4.755}, "cations": {"Sr": {"anions_around": 5.293, "median_bond_angstrom": 2.503}, "Ta": {"anions_around": 5.5, "median_bond_angstrom": 1.945}}, "largest_force_left_ev_angstrom": 0.029, "structure_from_learned_potential": {"lattice_angstrom": [[12.261, 0.0, 0.0], [0.0, 12.261, 0.0], [0.0, 0.0, 12.261]], "sites_fractional": [["O", 0.4798, 0.5708, 0.1887], ["Sr", 0.6815, 0.9616, 0.2867], ["O", 0.2681, 0.0297, 0.1058], ["Sr", 0.3473, 0.4535, 0.2704], ["Sr", 0.418, 0.0031, 0.3628], ["O", 0.9418, 0.6061, 0.4711], ["O", 0.927, 0.2869, 0.092], ["Sr", 0.463, 0.5374, 0.5267], ["O", 0.8779, 0.7037, 0.9996], ["O", 0.4276, 0.8462, 0.2442], ["O", 0.7909, 0.0674, 0.5909], ["O", 0.6887, 0.6126, 0.2069], ["O", 0.0727, 0.7649, 0.2636], ["Sr", 0.1899, 0.412, 0.0032], ["Sr", 0.5455, 0.7092, 0.3177], ["Sr", 0.9431, 0.3082, 0.8752], ["Ta", 0.4691, 0.2715, 0.5794], ["Sr", 0.3988, 0.1964, 0.1096], ["Sr", 0.9071, 0.6213, 0.8149], ["Sr", 0.8746, 0.901, 0.9668], ["O", 0.8223, 0.0983, 0.8958], ["O", 0.5447, 0.3953, 0.6381], ["Sr", 0.7394, 0.7795, 0.5351], ["Sr", 0.1005, 0.1941, 0.1139], ["Sr", 0.8759, 0.7542, 0.2269], ["O", 0.1658, 0.1265, 0.5358], ["O", 0.4342, 0.661, 0.6759], ["O", 0.6417, 0.6169, 0.4754], ["O", 0.7233, 0.3956, 0.2228], ["O", 0.5183, 0.1689, 0.4714], ["Ta", 0.119, 0.8374, 0.7416], ["O", 0.0493, 0.9303, 0.5983], ["Sr", 0.9116, 0.0492, 0.435], ["Sr", 0.6346, 0.0963, 0.8555], ["O", 0.5526, 0.9521, 0.757], ["Sr", 0.4533, 0.935, 0.0818], ["O", 0.7424, 0.8853, 0.1209], ["O", 0.5068, 0.356, 0.1889], ["Sr", 0.929, 0.0533, 0.7229], ["Sr", 0.8582, 0.4704, 0.0686], ["O", 0.6273, 0.4918, 0.0111], ["O", 0.1342, 0.2244, 0.9134], ["O", 0.2254, 0.8182, 0.6199], ["O", 0.1981, 0.0075, 0.7353], ["Sr", 0.155, 0.011, 0.9418], ["Sr", 0.4, 0.7951, 0.5388], ["O", 0.356, 0.2507, 0.6811], ["O", 0.3582, 0.6417, 0.4035], ["Sr", 0.2703, 0.7412, 0.2685], ["Sr", 0.0306, 0.7769, 0.4732], ["Sr", 0.8426, 0.1127, 0.1026], ["O", 0.0625, 0.699, 0.712], ["O", 0.0444, 0.1363, 0.2993], ["Sr", 0.767, 0.261, 0.6345], ["O", 0.5746, 0.8764, 0.4486], ["Sr", 0.188, 0.2449, 0.3809], ["Sr", 0.162, 0.2173, 0.7157], ["O", 0.2308, 0.5815, 0.1441], ["Sr", 0.0789, 0.5519, 0.3268], ["O", 0.3935, 0.3564, 0.4688], ["Sr", 0.3907, 0.6223, 0.0241], ["Sr", 0.6962, 0.5288, 0.6531], ["O", 0.2124, 0.7963, 0.8577], ["O", 0.4639, 0.1724, 0.9245], ["Sr", 0.1176, 0.9629, 0.2322], ["Sr", 0.6203, 0.2382, 0.3112], ["Sr", 0.5572, 0.7666, 0.7891], ["Sr", 0.465, 0.3501, 0.8376], ["Sr", 0.6041, 0.0232, 0.5811], ["Sr", 0.9073, 0.2957, 0.3035], ["O", 0.023, 0.4978, 0.9451], ["O", 0.3628, 0.9965, 0.5693], ["O", 0.7839, 0.1283, 0.2974], ["Sr", 0.6817, 0.7146, 0.0378], ["Sr", 0.2676, 0.6249, 0.7607], ["O", 0.57, 0.191, 0.6882], ["O", 0.3323, 0.4882, 0.8895], ["Sr", 0.062, 0.6563, 0.0629], ["O", 0.2461, 0.3077, 0.1838], ["O", 0.9375, 0.5583, 0.2108], ["O", 0.0095, 0.9048, 0.8276], ["O", 0.0644, 0.3799, 0.4071], ["Sr", 0.393, 0.0619, 0.7622], ["Ta", 0.6041, 0.4769, 0.1592], ["O", 0.0069, 0.9989, 0.0729], ["O", 0.9723, 0.2443, 0.6889], ["O", 0.8379, 0.4409, 0.7458], ["Sr", 0.788, 0.5295, 0.3687], ["O", 0.2153, 0.924, 0.4143], ["O", 0.5049, 0.7704, 0.9766], ["Sr", 0.966, 0.4253, 0.5703], ["Ta", 0.2063, 0.9827, 0.56], ["O", 0.7362, 0.7028, 0.7277], ["O", 0.5255, 0.0827, 0.2174], ["O", 0.8542, 0.8626, 0.3939], ["O", 0.8033, 0.3639, 0.4768]]}, "structure_after_r2scan": {"lattice_angstrom": [[12.391, -0.264, -0.163], [-0.264, 12.207, -0.107], [-0.163, -0.107, 12.052]], "sites_fractional": [["O", 0.4816, 0.5677, 0.1747], ["Sr", 0.6811, 0.9604, 0.286], ["O", 0.2687, 0.0268, 0.1141], ["Sr", 0.3495, 0.4592, 0.2709], ["Sr", 0.4189, 0.0038, 0.3589], ["O", 0.9483, 0.5985, 0.4711], ["O", 0.9289, 0.2846, 0.0924], ["Sr", 0.4638, 0.5422, 0.5291], ["O", 0.8751, 0.6997, 0.0022], ["O", 0.4286, 0.8423, 0.2363], ["O", 0.7861, 0.0538, 0.5867], ["O", 0.6887, 0.6105, 0.1995], ["O", 0.0689, 0.7649, 0.2588], ["Sr", 0.1879, 0.4142, 0.0039], ["Sr", 0.5452, 0.708, 0.3127], ["Sr", 0.9452, 0.3, 0.8744], ["Ta", 0.4698, 0.2766, 0.5846], ["Sr", 0.3969, 0.197, 0.1161], ["Sr", 0.9078, 0.6175, 0.8178], ["Sr", 0.8715, 0.8959, 0.9578], ["O", 0.8271, 0.1, 0.8933], ["O", 0.5453, 0.4054, 0.6431], ["Sr", 0.7347, 0.7944, 0.5398], ["Sr", 0.0978, 0.1936, 0.1141], ["Sr", 0.8716, 0.7511, 0.2176], ["O", 0.1716, 0.1218, 0.5332], ["O", 0.4262, 0.6677, 0.6737], ["O", 0.6437, 0.6205, 0.4726], ["O", 0.7226, 0.3949, 0.2147], ["O", 0.5194, 0.176, 0.4736], ["Ta", 0.1171, 0.8325, 0.7403], ["O", 0.0523, 0.9268, 0.598], ["Sr", 0.9145, 0.0502, 0.4364], ["Sr", 0.6371, 0.1138, 0.8663], ["O", 0.5545, 0.9618, 0.7699], ["Sr", 0.455, 0.937, 0.0758], ["O", 0.7444, 0.8849, 0.116], ["O", 0.506, 0.3557, 0.2011], ["Sr", 0.9258, 0.0474, 0.7221], ["Sr", 0.8536, 0.4629, 0.0646], ["O", 0.6181, 0.4715, 0.9996], ["O", 0.1306, 0.2221, 0.914], ["O", 0.2241, 0.8147, 0.6219], ["O", 0.204, 0.0082, 0.7373], ["Sr", 0.156, 0.0061, 0.9439], ["Sr", 0.3932, 0.7969, 0.5347], ["O", 0.3592, 0.2522, 0.6866], ["O", 0.3624, 0.6406, 0.3964], ["Sr", 0.2664, 0.7472, 0.2708], ["Sr", 0.0238, 0.777, 0.4658], ["Sr", 0.847, 0.1036, 0.1052], ["O", 0.0609, 0.6905, 0.7111], ["O", 0.0423, 0.1374, 0.2994], ["Sr", 0.7715, 0.2567, 0.6314], ["O", 0.571, 0.8782, 0.4498], ["Sr", 0.192, 0.2502, 0.386], ["Sr", 0.1645, 0.215, 0.7164], ["O", 0.2257, 0.5832, 0.1475], ["Sr", 0.0805, 0.5509, 0.327], ["O", 0.3889, 0.357, 0.4744], ["Sr", 0.3799, 0.6351, 0.0256], ["Sr", 0.7063, 0.5276, 0.6441], ["O", 0.2077, 0.7982, 0.8636], ["O", 0.4656, 0.1817, 0.9327], ["Sr", 0.1157, 0.9643, 0.2353], ["Sr", 0.6288, 0.2401, 0.3149], ["Sr", 0.5573, 0.7724, 0.786], ["Sr", 0.4727, 0.3656, 0.8499], ["Sr", 0.5951, 0.0284, 0.587], ["Sr", 0.9108, 0.2978, 0.303], ["O", 0.021, 0.4956, 0.9443], ["O", 0.3665, 0.9981, 0.5735], ["O", 0.7874, 0.1275, 0.2991], ["Sr", 0.6782, 0.7097, 0.0285], ["Sr", 0.2624, 0.6264, 0.7572], ["O", 0.5731, 0.1998, 0.6947], ["O", 0.3277, 0.4933, 0.8895], ["Sr", 0.0596, 0.6561, 0.0657], ["O", 0.2457, 0.3093, 0.1845], ["O", 0.9348, 0.5535, 0.2115], ["O", 0.0081, 0.8988, 0.8235], ["O", 0.0689, 0.3809, 0.413], ["Sr", 0.3967, 0.0696, 0.77], ["Ta", 0.602, 0.4721, 0.1523], ["O", 0.007, 0.9949, 0.0707], ["O", 0.974, 0.2378, 0.6819], ["O", 0.84, 0.4337, 0.7437], ["Sr", 0.7891, 0.532, 0.3659], ["O", 0.2203, 0.916, 0.4148], ["O", 0.5066, 0.7718, 0.9732], ["Sr", 0.9698, 0.4287, 0.5743], ["Ta", 0.2109, 0.9806, 0.5636], ["O", 0.7351, 0.7045, 0.7335], ["O", 0.5305, 0.0805, 0.2169], ["O", 0.8523, 0.8584, 0.3912], ["O", 0.8019, 0.3652, 0.474]]}, "run_times": ["r²SCAN and HSE06 on the channel's crystal in our DFT code (8 atoms): 8 s on 16 vCPUs (Intel Xeon).", "melt and quench of the insulator on the channel with PET-MAD, 10 runs (272 atoms): 841 to 1,869 s each on 16 vCPUs (AMD EPYC, Intel Xeon).", "r²SCAN relaxation of the stack in our DFT code, 10 runs (368 atoms): 264 to 881 s each on 16 vCPUs (Intel Xeon).", "melt, quench and vibrations of the glass with PET-MAD, on its energy's gradient, 6 runs (96 atoms): 2,434 to 3,887 s each on 4 vCPUs (AMD EPYC).", "r²SCAN relaxation of the glass in our DFT code, 6 runs (96 atoms): 154 to 487 s each on 16 vCPUs (AMD EPYC, Intel Xeon).", "levels of the glass in our DFT code, once with HSE06 and twice with dielectric-dependent PBE0, 6 runs (96 atoms): 312 to 666 s each on 16 vCPUs (AMD EPYC, Intel Xeon)."]}